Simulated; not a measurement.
{"formula": "AgCrTe2", "space_group": "R3m", "property": "phonon spectrum", "method": {"name": "harmonic phonons by finite displacements in r²SCAN+rVV10", "program": "The DFT code for the forces and phonopy 4.13 for the interpolation, with our own scripts for the force constants and sums", "known_error": "In our tests of r²SCAN on magnetic insulators, mostly with a U, the highest optical frequency at Γ, without any longitudinal shift, was typically 1% from the measured one and at worst 35% (17 crystals), and the entropy, which lacks the spins' part, up to 22% too low (4)."}, "notes": ["The force constants are from frozen waves at 8 distinct wavevectors, on a superlattice that is at least 16 Å across. The softest waves were calculated again with more k-points.", "The band gap in r²SCAN+rVV10 is too small for Born charges, so the LO–TO splitting is left out near Γ, and the top of each band of modes may be too low. So may the highest frequency, and any gap between the bands may be too wide or not be real.", "The sums over the modes are given whether or not the crystal survives to each temperature, and leave out anharmonicity, thermal expansion and the spins' part.", "An instability between the calculated wavevectors could be missed, as could a weak one to a uniform strain.", "The Debye temperature is that of a Debye spectrum with the same mean frequency, and can lie far from the usual one, which rests on the sound waves.", "The dispersion's lines are in the reciprocal axes of the conventional cell, and run from Γ up to the wave that doubles the primitive cell. A point with * is interpolated, which is least sure for the lowest branches, and can make a real mode imaginary. Without the LO–TO splitting, its longitudinal modes may be too low at ζ = 0, and any interpolated point is less sure.", "Wavevectors q are in the reciprocal axes of the conventional cell.", "The values leave out spin–orbit coupling.", "The remaining notes are on the crystal's structure and ground state.", "r²SCAN+rVV10 can choose the wrong magnetic order, or give one to a crystal that really has none."], "caution": "Some of these results are doubtful; see the notes after them.", "structure": {"cell": {"a": 4.055, "c": 21.771}, "sites": [["Ag", "3a", 0, 0, 0], ["Cr", "3a", 0, 0, 0.1455], ["Te", "3a", 0, 0, 0.4091], ["Te", "3a", 0, 0, 0.877]], "relaxed_in": "r²SCAN+rVV10", "starting_structure": "a calculated one from the Materials Project"}, "values": {"has_imaginary_modes": false, "highest_frequency_cm-1": 240, "optical_frequencies_at_gamma_cm-1": [55, 55, 116, 116, 128, 162, 218, 218, 237], "frequencies_at_zone_boundary_cm-1": {"q = (0, 0, 3/2)": [21, 21, 56, 56, 80, 94, 114, 114, 167, 219, 219, 238], "q = (0, 1/2, 1)": [37, 37, 67, 84, 95, 115, 116, 144, 163, 211, 212, 240], "q = (1/2, 0, 1/2)": [38, 42, 75, 83, 99, 112, 117, 129, 173, 209, 210, 233]}, "dispersion_cm-1": {"(ζ, 0, 0)": {"ζ = 0": [0, 0, 0, 55, 55, 116, 116, 128, 162, 218, 218, 238], "ζ = 3/8*": [37, 41, 71, 78, 98, 116, 118, 119, 174, 210, 210, 236], "ζ = 3/4": [33, 36, 63, 69, 83, 109, 116, 133, 164, 212, 216, 230], "ζ = 9/8*": [25, 31, 53, 59, 71, 105, 115, 123, 165, 216, 221, 233], "ζ = 3/2": [37, 37, 67, 84, 95, 115, 116, 144, 163, 211, 212, 240]}, "(ζ, ζ, 0)": {"ζ = 0": [0, 0, 0, 55, 55, 116, 116, 128, 162, 218, 218, 238], "ζ = 1/6*": [38, 39, 60, 75, 93, 106, 120, 125, 172, 210, 219, 228], "ζ = 1/4": [40, 44, 75, 88, 96, 110, 119, 132, 171, 207, 214, 225], "ζ = 1/3*": [39, 43, 67, 93, 105, 105, 132, 133, 166, 205, 217, 221], "ζ = 1/2": [37, 37, 67, 84, 95, 115, 116, 144, 163, 211, 212, 240]}, "(0, 0, ζ)": {"ζ = 0": [0, 0, 0, 55, 55, 116, 116, 128, 162, 218, 218, 238], "ζ = 3/8*": [8, 8, 24, 55, 55, 115, 115, 125, 163, 218, 218, 238], "ζ = 3/4*": [15, 15, 46, 55, 55, 115, 115, 116, 165, 218, 218, 238], "ζ = 9/8*": [19, 19, 56, 56, 67, 105, 114, 114, 167, 219, 219, 238], "ζ = 3/2": [21, 21, 56, 56, 80, 94, 114, 114, 167, 219, 219, 238]}}, "density_of_states": {"bin_width_cm-1": 20, "percent_of_modes": [0, 12, 6, 11, 11, 15, 11, 0, 8, 0, 15, 10]}, "mean_frequency_cm-1": 124, "mean_frequency_by_element_cm-1": {"Ag": 73, "Cr": 198, "Te": 113}, "debye_temperature_of_the_mean_frequency_K": 238, "widest_gap_cm-1": 31, "branch_groups": [{"branches": 8, "range_cm-1": [0, 144], "kinetic_energy_percent": {"Te": 63, "Ag": 32}}, {"branches": 1, "range_cm-1": [160, 174], "kinetic_energy_percent": {"Te": 51, "Ag": 40}}, {"branches": 3, "range_cm-1": [205, 240], "kinetic_energy_percent": {"Cr": 83, "Te": 16}}], "zero_point_energy_meV_per_atom": 23.1, "vibrational_free_energy_meV_per_atom": {"50 K": 22, "100 K": 15, "200 K": -13, "298 K": -51, "600 K": -214, "1000 K": -490}, "vibrational_entropy_J_per_K_mol_atoms": {"50 K": 7.9, "100 K": 18.4, "200 K": 33.1, "298 K": 42.6, "600 K": 59.6, "1000 K": 72.3}, "isochoric_heat_capacity_J_per_K_mol_atoms": {"50 K": 11.4, "100 K": 18.8, "200 K": 23.0, "298 K": 24.0, "600 K": 24.7, "1000 K": 24.9}, "isochoric_specific_heat_at_298_K_J_per_g_K": 0.232, "mean_on_site_force_constant_N_per_m": {"Ag": 48, "Cr": 128, "Te": 112}, "rms_displacement_along_one_axis_at_298_K_Å": {"Ag": 0.174, "Cr": 0.098, "Te": 0.103}, "rms_displacement_along_one_axis_at_0_K_Å": {"Ag": 0.055, "Cr": 0.045, "Te": 0.039}, "rms_displacement_by_axis_at_298_K_Å": {"Ag": {"c": 0.106, "perpendicular to c": 0.2}, "Cr": {"c": 0.103, "perpendicular to c": 0.096}, "Te": {"c": 0.105, "perpendicular to c": 0.103}}}, "ground_state": {"method": "r²SCAN+rVV10", "program": "dft", "energy_above_hull_meV_per_atom": 39, "magnetic_order": "antiferromagnetic"}, "notes_on_the_results": {"notes": ["With so small a gap the electrons are smeared by 0.15 eV, as a metal's are, which can put some of them across it.", "The zone's boundary is listed only where a wave doubles the cell. The softest mode there has 55% of its kinetic energy on Te, 34% on Ag and 11% on Cr, and moves the atoms mostly perpendicular to c. Ag moves furthest.", "The forces are those of its calculated antiferromagnetic order at 0 K.", "The remaining notes are on the crystal's structure and ground state.", "Calculated moments can open a gap as narrow as this crystal's in one that is really a metal, as r²SCAN's do in TaSe₂, though a real gap may also be wider."]}, "run_times": {"this_property": ["r²SCAN+rVV10 single point, 62 runs (spin-polarised): from 28 s (8 atoms, 1,024 k-points) to 7.0 min (32 atoms, 256 k-points) on 16 vCPUs (AMD EPYC), summing to 4.1 h.", "phonopy, phonon spectrum and thermal properties from given force constants (4 atoms): 2 s on 4 vCPUs (AMD EPYC).", "phonopy, phonon density of states from given force constants (4 atoms): 2 s on 4 vCPUs (AMD EPYC).", "phonopy, phonon dispersion from given force constants (4 atoms): 2 s on 4 vCPUs (AMD EPYC).", "Together these used 66 vCPU-hours."]}}